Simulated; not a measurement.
{"formula": "TiSe2", "space_group": "P-3c1", "property": "electric field gradients and quadrupole couplings", "method": {"name": "r²SCAN+rVV10", "program": "dft", "known_error": "In our tests on 74 crystals, 83 quadrupole couplings of various elements lay typically 10% from the measured ones, and within 25% four times in five, though small ones can be far off."}, "notes": ["The gradients are for atoms at rest. Vzz is the tensor's principal value of largest size. A coupling is the size of eQVzz/h, for the isotope's tabulated quadrupole moment Q (Stone, IAEA, INDC(NDS)-0833, 2021). A site's number counts its element's sites in the structure's order."], "caution": "Some of these results are doubtful; see the notes after them.", "values": {"sites": {"Ti1": {"Vzz_1e21_V_per_m2": -2.23, "asymmetry": 0.0, "Vzz_axis": "along c", "isotope": "49Ti", "quadrupole_coupling_size_MHz": 13.3, "highest_NQR_line_MHz": 2.85}, "Ti2": {"Vzz_1e21_V_per_m2": -2.34, "asymmetry": 0.02, "Vzz_axis": "along c", "isotope": "49Ti", "quadrupole_coupling_size_MHz": 14.0, "highest_NQR_line_MHz": 3.0}, "Se1": {"Vzz_1e21_V_per_m2": -3.49, "asymmetry": 0.0}, "Se2": {"Vzz_1e21_V_per_m2": -4.4, "asymmetry": 0.64}}}, "structure": {"cell": {"a": 7.086, "c": 12.186}, "sites": [["Ti", "2a", 0, 0, 0.25], ["Ti", "6f", 0.4919, 0, 0.25], ["Se", "4d", "1/3", "2/3", 0.1252], ["Se", "12g", 0.164, 0.3331, 0.3752]], "relaxed_in": "r²SCAN+rVV10", "starting_structure": "a calculated one from the Open Quantum Materials Database"}, "ground_state": {"method": "r²SCAN+rVV10", "program": "dft", "energy_above_hull_meV_per_atom": 0, "magnetic_order": "none"}, "notes_on_the_results": {"notes": ["At Se1 and Se2, a coarser mesh of k-points may change the gradient by up to a quarter, or by 0.04 × 10²¹ V/m² where it is small.", "The remaining notes are on the crystal's structure and ground state.", "The ground state's bands, in r²SCAN+rVV10, touch or overlap only slightly, and that functional can close a real gap."]}, "run_times": {"this_property": ["r²SCAN+rVV10 single point with electric field gradients, 2 runs (24 atoms): 31 s (196 k-points) and 43 s (450 k-points) on 16 vCPUs (Intel Xeon)."]}}